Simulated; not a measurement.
{"material": "amorphous SiO₂/largely crystalline HfO₂ with an oxide layer of 75% Ti and 25% Nb", "family": "dipole layers between amorphous silica and largely crystalline hafnia", "design": {"dopant": "Ti", "codopant": "Nb", "share": 25}, "added_cations_1e14_per_cm2": {"Nb": 1.81, "Ti": 5.44}, "method": "Learned potentials made this structure. NEP89 quenched the two films, and PET-MAD relaxed them, and then, with every mass set to 25 u, melted the middle of the stack at 5000 K, held it at 3200 K for 4.5 ps, cooled it to 1400 K in 9 ps and then to 100 K, and relaxed it. r²SCAN at 500 eV (PAW, Γ point, dipole correction) then relaxed it for up to 12 steps, towards 0.12 eV/Å. Atoms tagged 0 stayed where the potentials put them, and those tagged 2 moved as one body. The undoped stacks' and crystalline oxides' values were calculated beforehand in the DFT code, with the same PAW files. A threshold shift is the vacuum step of a blank, which is the same stack with a layer of HfO₂, less this stack's.", "check_against_measurements": "This method missed its check: for six elements, differences between mean shifts were 0.32 V off, where 0.25 was allowed and predicting no change gives 0.44. That supports a large change's direction, and not its size. The other quantities are unchecked. No measured shift was compared for Nb. Measured with Ti alone, in other stacks: about +0.25 V for 1 nm of its oxide (Maeng et al., Applied Physics Letters 96, 082905, 2010).", "limits": "There is no silicon channel, gate metal or fixed charge, and the layer was put at the interface by hand. The potentials have no explicit long-range electrostatics. PET-MAD's energies favour large dipoles more than r²SCAN's do, so it probably exaggerates differences between layers. The slab's free faces can set its gap. The melt's height is fixed by an assumed volume for each oxide, which the added thickness mostly repeats.", "note": "This is one small glass. Its step scatters from glass to glass by 0.6 to 1.2 V, depending on the layer, so only the mean of many is a prediction. A state's shares are as the DFT code divides it among the atoms, and another division would give other shares.", "zero_of_the_shifts": "The blank only adds HfO₂ to HfO₂, which should shift nothing, yet its vacuum step lies 0.26 ± 0.05 V from that of the stack with no layer, for an unknown cause. So the zero of these shifts is unsure by about that much, and those from the blank were mostly more negative than the measured ones. This layer's mean shift is negative from the blank and positive from the stack with no layer, so the calculation doesn't show which way it moves a threshold.", "threshold_shift_of_all_cells_V": {"mean": -0.107, "standard_error": 0.066, "cells": 125, "mean_from_the_stack_with_no_layer": 0.155}, "r2SCAN": {"vacuum_step_hafnia_less_silica_eV": -3.068, "slab_gap_eV": 3.589, "highest_filled_state_shares": {"O": 0.95, "Si": 0.03, "Hf": 0.0, "Ti": 0.02, "Nb": 0.0}, "lowest_empty_state_shares": {"O": 0.3, "Si": 0.01, "Hf": 0.06, "Ti": 0.23, "Nb": 0.41}, "threshold_shift_V": 1.124, "largest_force_left_eV_per_angstrom": 0.079, "dopants": {"Nb": {"effective_coordination_number": 4.72, "oxygen_bond_angstrom": 1.934, "share_of_its_oxygens_on_Si": 0.22, "share_of_its_oxygens_on_Hf": 0.44}, "Ti": {"effective_coordination_number": 4.28, "oxygen_bond_angstrom": 1.861, "share_of_its_oxygens_on_Si": 0.36, "share_of_its_oxygens_on_Hf": 0.36}}, "Si_O_Si_bridges": 43, "oxygens_on_one_Si": 10, "O_O_bonds": 0}, "structure_from_the_learned_potentials": {"cell_angstrom": [10.5, 10.5, 29.0], "elements": "O O O O O Si Si O Si Si Si Si O O O O O O Si O O O Si O Si Si O Si Si O O O O O O Si O O O O Si O O O O Si Si Si O O O Si Si Si O O O O O O O Si O O O Si O O Si Si O O Hf Hf O Hf Hf O Hf O O O O O Hf O O O O Hf O O Hf Hf Hf Hf Hf O Hf O O Hf Hf O O O O O O O O Hf O O Hf O Hf O O O O O Hf O O Hf O O O O O Hf O O O O Hf O Hf O O O Hf O Ti Ti O Ti Nb Ti O O O O Nb O O Ti O O O O O Ti O O O O O", "tags": "1110001010101101001111000100110001011100111010110101001111011100011100002121211222111211111221211111222121112222222222212111111221222111211212221111111111111111111111111", "positions_angstrom": [[7.092, 0.544, 9.673], [9.575, 6.372, 10.351], [9.674, 6.404, 12.858], [3.056, 2.138, 5.214], [9.836, 2.84, 7.506], [6.588, 8.017, 8.463], [8.803, 5.785, 11.645], [6.633, 6.939, 7.259], [2.658, 8.233, 9.201], [5.746, 5.693, 6.771], [4.622, 2.902, 12.614], [9.728, 3.36, 5.952], [9.3, 9.809, 10.459], [0.324, 9.16, 18.184], [7.892, 8.933, 8.308], [2.308, 1.177, 11.503], [4.562, 0.267, 6.381], [6.863, 2.815, 7.446], [6.278, 7.438, 11.555], [1.028, 3.467, 11.542], [6.036, 3.658, 12.994], [6.283, 7.474, 9.937], [1.737, 2.535, 6.047], [1.404, 1.349, 7.123], [3.181, 6.99, 6.626], [0.609, 6.398, 9.843], [0.522, 5.616, 8.455], [4.098, 9.515, 7.247], [9.966, 10.195, 11.892], [3.502, 9.611, 12.835], [2.936, 9.624, 8.399], [5.341, 8.984, 8.136], [10.031, 4.957, 6.077], [0.96, 9.594, 12.139], [1.696, 6.51, 6.225], [0.93, 1.945, 11.109], [3.356, 8.304, 10.624], [2.302, 7.359, 12.988], [3.284, 7.019, 8.261], [5.412, 4.876, 8.132], [2.187, 0.05, 12.69], [0.63, 1.773, 9.552], [4.844, 7.202, 12.297], [1.871, 3.975, 6.816], [3.65, 3.918, 11.739], [6.883, 3.196, 5.852], [2.022, 6.354, 14.223], [2.156, 4.556, 11.879], [3.531, 8.483, 6.125], [1.984, 4.9, 13.467], [0.426, 2.668, 5.091], [3.496, 8.104, 12.21], [5.512, 3.273, 8.246], [0.095, 1.511, 8.079], [1.747, 5.75, 10.84], [7.272, 6.23, 11.872], [1.092, 7.907, 9.474], [8.671, 4.189, 11.68], [6.562, 4.777, 5.722], [5.078, 1.574, 11.737], [7.586, 1.864, 11.786], [8.434, 10.22, 9.133], [9.449, 0.382, 7.981], [4.343, 6.039, 6.046], [8.344, 2.953, 5.244], [6.39, 1.627, 10.717], [5.801, 2.811, 9.749], [6.824, 8.788, 12.228], [0.892, 5.282, 6.917], [4.426, 1.811, 6.004], [4.299, 2.592, 7.428], [5.72, 2.302, 5.156], [7.436, 1.765, 23.479], [0.227, 2.759, 19.704], [2.183, 0.621, 23.898], [0.542, 7.831, 19.777], [3.936, 1.772, 23.478], [5.922, 1.703, 19.717], [9.363, 0.083, 18.483], [2.18, 5.875, 23.906], [0.433, 3.025, 21.9], [9.183, 8.314, 23.847], [3.232, 6.566, 15.272], [5.428, 8.576, 15.987], [4.095, 2.794, 19.789], [5.688, 0.621, 23.901], [0.591, 6.27, 18.275], [5.727, 6.895, 19.655], [2.189, 9.303, 20.085], [7.436, 3.003, 19.846], [5.859, 1.001, 16.873], [0.431, 5.55, 22.091], [3.931, 7.025, 23.476], [2.195, 10.225, 18.045], [9.184, 9.682, 22.369], [5.642, 5.411, 18.286], [7.492, 8.183, 19.758], [7.385, 4.288, 18.297], [9.2, 5.504, 18.436], [9.216, 9.436, 20.246], [9.181, 5.873, 23.909], [0.433, 1.768, 23.479], [5.685, 9.686, 22.373], [5.684, 4.176, 20.299], [5.683, 5.877, 23.905], [5.669, 9.361, 20.302], [8.78, 1.496, 17.01], [2.117, 3.729, 19.816], [7.436, 0.3, 22.081], [5.683, 3.063, 23.853], [9.184, 3.06, 23.861], [2.182, 9.688, 22.37], [2.18, 8.316, 23.842], [0.432, 8.276, 21.889], [7.434, 7.022, 23.478], [0.432, 0.303, 22.083], [9.183, 4.432, 22.386], [7.443, 3.022, 21.9], [5.68, 8.317, 23.848], [7.929, 9.481, 15.861], [3.934, 8.277, 21.89], [9.203, 4.211, 20.236], [2.204, 4.986, 18.009], [2.225, 6.72, 20.181], [7.893, 2.354, 14.867], [5.464, 0.082, 18.58], [9.185, 6.902, 19.979], [7.438, 8.272, 21.891], [3.932, 5.549, 22.093], [2.415, 8.958, 16.441], [3.937, 0.303, 22.085], [5.683, 4.437, 22.383], [2.185, 3.062, 23.853], [9.136, 9.769, 13.192], [8.948, 1.647, 19.775], [9.1, 4.252, 14.206], [0.432, 7.024, 23.475], [7.882, 7.259, 14.704], [3.841, 7.836, 19.853], [9.182, 0.616, 23.899], [10.394, 3.718, 17.989], [7.435, 5.549, 22.092], [2.18, 4.435, 22.382], [3.935, 3.025, 21.896], [7.57, 9.237, 13.842], [3.778, 7.841, 16.462], [3.623, 6.544, 17.995], [9.414, 6.062, 14.605], [9.296, 3.207, 15.962], [7.254, 0.732, 15.792], [9.074, 5.155, 16.402], [2.65, 1.205, 16.61], [7.805, 7.129, 17.936], [1.843, 0.853, 14.043], [2.352, 2.325, 15.244], [5.908, 6.107, 16.492], [0.625, 6.538, 15.033], [6.962, 7.613, 16.27], [0.358, 2.585, 15.336], [3.848, 2.595, 14.038], [4.065, 9.095, 18.246], [7.412, 9.787, 18.468], [6.642, 0.23, 14.139], [7.79, 3.207, 12.975], [2.276, 3.986, 16.34], [10.191, 1.309, 11.928], [3.595, 1.03, 19.04], [0.735, 1.094, 18.747], [4.161, 4.027, 18.233]]}, "structure_after_r2SCAN": {"cell_angstrom": [10.5, 10.5, 29.0], "elements": "O O O O O Si Si O Si Si Si Si O O O O O O Si O O O Si O Si Si O Si Si O O O O O O Si O O O O Si O O O O Si Si Si O O O Si Si Si O O O O O O O Si O O O Si O O Si Si O O Hf Hf O Hf Hf O Hf O O O O O Hf O O O O Hf O O Hf Hf Hf Hf Hf O Hf O O Hf Hf O O O O O O O O Hf O O Hf O Hf O O O O O Hf O O Hf O O O O O Hf O O O O Hf O Hf O O O Hf O Ti Ti O Ti Nb Ti O O O O Nb O O Ti O O O O O Ti O O O O O", "tags": "1110001010101101001111000100110001011100111010110101001111011100011100002121211222111211111221211111222121112222222222212111111221222111211212221111111111111111111111111", "positions_angstrom": [[7.101, 0.521, 9.658], [9.632, 6.359, 10.36], [9.76, 6.334, 12.842], [3.056, 2.138, 5.214], [9.836, 2.84, 7.506], [6.588, 8.017, 8.463], [8.88, 5.718, 11.628], [6.633, 6.939, 7.259], [2.683, 8.232, 9.202], [5.746, 5.693, 6.771], [4.736, 2.914, 12.586], [9.728, 3.36, 5.952], [9.333, 9.831, 10.458], [0.503, 9.086, 18.149], [7.892, 8.933, 8.308], [2.395, 1.201, 11.441], [4.562, 0.267, 6.381], [6.863, 2.815, 7.446], [6.385, 7.384, 11.546], [1.129, 3.473, 11.534], [6.166, 3.632, 12.981], [6.323, 7.457, 9.939], [1.737, 2.535, 6.047], [1.404, 1.349, 7.123], [3.181, 6.99, 6.626], [0.661, 6.391, 9.837], [0.522, 5.616, 8.455], [4.098, 9.515, 7.247], [10.067, 10.198, 11.859], [3.623, 9.636, 12.762], [2.936, 9.624, 8.399], [5.341, 8.984, 8.136], [10.031, 4.957, 6.077], [1.076, 9.606, 12.043], [1.696, 6.51, 6.225], [0.998, 1.959, 11.088], [3.44, 8.266, 10.598], [2.422, 7.397, 13.0], [3.284, 7.019, 8.261], [5.412, 4.876, 8.132], [2.298, 0.057, 12.606], [0.631, 1.782, 9.551], [4.958, 7.224, 12.313], [1.871, 3.975, 6.816], [3.766, 3.929, 11.715], [6.883, 3.196, 5.852], [2.171, 6.346, 14.195], [2.265, 4.558, 11.84], [3.531, 8.483, 6.125], [2.112, 4.91, 13.427], [0.426, 2.668, 5.091], [3.608, 8.114, 12.18], [5.512, 3.273, 8.246], [0.095, 1.511, 8.079], [1.828, 5.749, 10.813], [7.337, 6.132, 11.842], [1.123, 7.912, 9.503], [8.794, 4.12, 11.661], [6.562, 4.777, 5.722], [5.145, 1.56, 11.74], [7.651, 1.818, 11.747], [8.45, 10.212, 9.126], [9.449, 0.382, 7.981], [4.343, 6.039, 6.046], [8.344, 2.953, 5.244], [6.43, 1.614, 10.688], [5.831, 2.814, 9.752], [7.038, 8.688, 12.224], [0.892, 5.282, 6.917], [4.426, 1.811, 6.004], [4.299, 2.592, 7.428], [5.72, 2.302, 5.156], [7.628, 1.644, 23.447], [0.414, 2.667, 19.67], [2.376, 0.501, 23.867], [0.723, 7.755, 19.74], [4.128, 1.651, 23.447], [6.109, 1.62, 19.655], [9.535, 0.002, 18.437], [2.372, 5.755, 23.875], [0.625, 2.904, 21.868], [9.376, 8.194, 23.816], [3.4, 6.498, 15.238], [5.61, 8.481, 15.996], [4.279, 2.702, 19.755], [5.88, 0.501, 23.87], [0.774, 6.201, 18.256], [5.916, 6.797, 19.612], [2.372, 9.221, 20.064], [7.623, 2.912, 19.814], [6.022, 0.904, 16.844], [0.623, 5.43, 22.06], [4.123, 6.905, 23.444], [2.372, 10.162, 18.002], [9.376, 9.562, 22.338], [5.821, 5.313, 18.239], [7.678, 8.086, 19.725], [7.576, 4.201, 18.273], [9.395, 5.424, 18.418], [9.416, 9.341, 20.212], [9.373, 5.753, 23.877], [0.625, 1.647, 23.448], [5.877, 9.566, 22.342], [5.873, 4.078, 20.268], [5.875, 5.757, 23.874], [5.849, 9.262, 20.272], [8.941, 1.43, 16.98], [2.304, 3.638, 19.82], [7.628, 0.179, 22.049], [5.875, 2.943, 23.822], [9.376, 2.939, 23.83], [2.375, 9.568, 22.338], [2.372, 8.196, 23.81], [0.624, 8.156, 21.858], [7.626, 6.902, 23.447], [0.624, 0.183, 22.052], [9.375, 4.312, 22.355], [7.635, 2.902, 21.868], [5.872, 8.197, 23.816], [8.115, 9.426, 15.846], [4.126, 8.157, 21.858], [9.387, 4.113, 20.212], [2.376, 4.889, 17.985], [2.412, 6.644, 20.149], [8.038, 2.285, 14.834], [5.646, -0.008, 18.544], [9.37, 6.809, 19.964], [7.63, 8.151, 21.86], [4.124, 5.429, 22.061], [2.585, 8.882, 16.407], [4.129, 0.183, 22.054], [5.875, 4.317, 22.352], [2.377, 2.942, 23.822], [9.316, 9.735, 13.206], [9.134, 1.558, 19.73], [9.263, 4.171, 14.187], [0.624, 6.904, 23.444], [8.055, 7.196, 14.686], [4.028, 7.748, 19.81], [9.374, 0.496, 23.868], [10.609, 3.659, 17.98], [7.627, 5.429, 22.061], [2.372, 4.315, 22.351], [4.127, 2.904, 21.865], [7.764, 9.15, 13.829], [3.942, 7.765, 16.436], [3.813, 6.455, 17.96], [9.585, 5.983, 14.586], [9.448, 3.136, 15.922], [7.413, 0.657, 15.743], [9.252, 5.079, 16.382], [2.835, 1.121, 16.565], [8.0, 7.045, 17.916], [1.973, 0.832, 13.988], [2.508, 2.252, 15.206], [6.129, 5.99, 16.453], [0.777, 6.514, 15.015], [7.142, 7.516, 16.249], [0.515, 2.516, 15.322], [3.978, 2.6, 14.016], [4.233, 9.019, 18.214], [7.595, 9.693, 18.456], [6.79, 0.136, 14.111], [7.91, 3.131, 12.941], [2.435, 3.925, 16.317], [10.287, 1.313, 11.953], [3.775, 0.947, 19.013], [0.911, 1.022, 18.697], [4.334, 3.936, 18.206]]}, "run_times": ["melt and quench of 2 cells with the learned potential PET-MAD, 64 runs (169 atoms): 2,472 to 5,498 s each on 4 vCPUs (AMD EPYC, Intel Xeon).", "r²SCAN relaxation, 127 runs (169 atoms): 113 to 826 s each on 16 vCPUs (AMD EPYC, Intel Xeon).", "HSE06 single point, 4 runs (169 atoms): 507 to 950 s each on 16 vCPUs (AMD EPYC, Intel Xeon)."]}